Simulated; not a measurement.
{"material": "amorphous Ca₀.₈B₀.₂O₁.₁ on GaN", "family": "amorphous insulators on GaN and silicon carbide", "design": {"channel": "GaN", "host": "Ca", "guest": "B", "share": 0.2, "nitrogen": 0}, "what": "one cell of amorphous Ca₀.₈B₀.₂O₁.₁", "formula": "Ca48B12O66", "method": "Quenched from the melt with the learned potential PET-MAD, which also gave the vibrations, and relaxed with its cell in r²SCAN (our DFT code). The gap with vibrations is from one snapshot, so its difference from the gap at rest is noisy. A gap is at Γ. It passes over one filled level for every 20 anions, and up to as many empty ones that are spread over fewer than ten atoms. The optical permittivity is from r²SCAN in VASP.", "check_against_measurements": {"summary": "Barriers for holes were compared with 18 photoemission values from three groups, mostly of simple oxides on GaN. A change of insulator within one group's values was 0.63 eV off, against 1.03 eV for predicting no change, but among the metal oxides alone it was hardly better than predicting no change. Barriers for electrons failed the same check (1.6 eV off, no better than no change), and oxynitrides, the interface's own dipole and the other properties are unchecked.", "properties": {"barrier for holes": {"bar": "missed, with an error in a change of 0.63 eV, where 0.5 was allowed and predicting no change gives 1.03", "least_change_taken_as_resolved": "0.65 eV"}}, "failed": {"barrier for electrons": "an error in a change of 1.63 eV, against a bar of 0.50 and 1.60 for predicting no change"}}, "known_limit": "Against 12 measured cases on GaN and SiC, ten of this method's conduction edges were within about 0.8 eV, as often high as low. MgO's was about 3 eV too low, and that of an oxide of Al and Ti 1.5 eV too high. So a change in the barrier for electrons between insulators was no better than predicting none.", "caveats": ["By our own rule, a cell is partly crystallised if its cations' strongest Bragg peak is over half a perfect crystal's. Glassy ones have 0.15 to 0.4 of it, and some lie between.", "The hybrid's gaps of these glasses can miss those of real films by about 2 eV either way. Silica's is 9.9 eV against a measured 8.9 (Afanas'ev and Stesmans, 2000), and MgO's barriers on GaN are 2.3 eV for holes and 0.1 for electrons, against a measured 1.2 and 2.8 (Supardan and colleagues, 2019)."], "quench_ps": 13.8, "partly_crystallised": false, "density_g_cm3": 2.596, "optical_permittivity_zz": 2.898, "gap_ev": {"r2scan": 3.242, "hse06": 4.208, "dielectric_dependent_pbe0": 5.743, "dielectric_dependent_pbe0_with_vibrations": 5.227}, "cations": {"B": {"anions_around": 3.0, "median_bond_angstrom": 1.385}, "Ca": {"anions_around": 5.312, "median_bond_angstrom": 2.358}}, "largest_force_left_ev_angstrom": 0.042, "structure_from_learned_potential": {"lattice_angstrom": [[12.58, 0.0, 0.0], [0.0, 12.58, 0.0], [0.0, 0.0, 12.58]], "sites_fractional": [["Ca", 0.7724, 0.4493, 0.5623], ["O", 0.4143, 0.0426, 0.3569], ["O", 0.086, 0.7765, 0.6918], ["O", 0.5996, 0.6048, 0.239], ["O", 0.9705, 0.9936, 0.7669], ["O", 0.4655, 0.5563, 0.7501], ["O", 0.2205, 0.0322, 0.185], ["Ca", 0.3838, 0.0055, 0.8506], ["O", 0.7674, 0.9291, 0.5649], ["Ca", 0.0621, 0.5664, 0.4009], ["O", 0.8229, 0.446, 0.7271], ["O", 0.75, 0.3505, 0.3867], ["O", 0.5816, 0.1406, 0.3319], ["O", 0.3142, 0.6536, 0.7964], ["Ca", 0.1289, 0.9529, 0.0527], ["O", 0.1785, 0.9716, 0.4618], ["Ca", 0.335, 0.0295, 0.5334], ["Ca", 0.6348, 0.9698, 0.6855], ["Ca", 0.7247, 0.7717, 0.8218], ["Ca", 0.3092, 0.5108, 0.0319], ["O", 0.7728, 0.1942, 0.8842], ["Ca", 0.5251, 0.4965, 0.5934], ["Ca", 0.8547, 0.0353, 0.8893], ["B", 0.2748, 0.584, 0.4713], ["Ca", 0.57, 0.8831, 0.9847], ["Ca", 0.6541, 0.4982, 0.3582], ["Ca", 0.0235, 0.669, 0.0597], ["Ca", 0.1936, 0.6881, 0.22], ["O", 0.6064, 0.7972, 0.6852], ["B", 0.2732, 0.3252, 0.8753], ["B", 0.4998, 0.1003, 0.3936], ["Ca", 0.9703, 0.6288, 0.6362], ["Ca", 0.6646, 0.7654, 0.2089], ["O", 0.9599, 0.8562, 0.3516], ["Ca", 0.1443, 0.9368, 0.7549], ["Ca", 0.3968, 0.228, 0.0186], ["B", 0.1137, 0.0205, 0.5358], ["O", 0.0441, 0.5785, 0.2175], ["O", 0.8297, 0.6865, 0.1349], ["O", 0.102, 0.2402, 0.3614], ["Ca", 0.7265, 0.0956, 0.2325], ["O", 0.3173, 0.8882, 0.6405], ["B", 0.7835, 0.3248, 0.2839], ["O", 0.0297, 0.5298, 0.7867], ["Ca", 0.1377, 0.6617, 0.8225], ["O", 0.6633, 0.4323, 0.9874], ["B", 0.4028, 0.7509, 0.1537], ["O", 0.1838, 0.6344, 0.9961], ["O", 0.869, 0.1371, 0.1017], ["O", 0.3185, 0.8195, 0.1579], ["Ca", 0.2946, 0.5074, 0.6736], ["Ca", 0.6879, 0.2097, 0.4893], ["O", 0.3215, 0.2321, 0.8405], ["B", 0.9289, 0.0454, 0.1084], ["B", 0.4075, 0.5997, 0.8302], ["O", 0.7154, 0.2941, 0.2039], ["O", 0.6861, 0.726, 0.0149], ["O", 0.6608, 0.5787, 0.5106], ["Ca", 0.9864, 0.3897, 0.6688], ["Ca", 0.4814, 0.2718, 0.7397], ["O", 0.4915, 0.3995, 0.064], ["Ca", 0.8538, 0.9814, 0.4203], ["Ca", 0.4214, 0.296, 0.4781], ["Ca", 0.9735, 0.1923, 0.2472], ["O", 0.8386, 0.1501, 0.3601], ["O", 0.497, 0.4124, 0.3661], ["O", 0.4308, 0.5993, 0.9359], ["Ca", 0.9793, 0.1396, 0.6671], ["Ca", 0.2143, 0.2496, 0.6803], ["B", 0.5696, 0.3764, 0.9866], ["Ca", 0.6124, 0.1167, 0.9035], ["O", 0.9677, 0.7227, 0.4857], ["O", 0.6148, 0.3361, 0.6138], ["O", 0.3813, 0.6411, 0.1597], ["Ca", 0.5305, 0.3008, 0.2297], ["Ca", 0.9323, 0.3022, 0.4466], ["O", 0.478, 0.0467, 0.0083], ["O", 0.9883, 0.0252, 0.199], ["B", 0.7924, 0.702, 0.0318], ["O", 0.8446, 0.2522, 0.5966], ["Ca", 0.4327, 0.5718, 0.3242], ["O", 0.0553, 0.2658, 0.7732], ["O", 0.946, 0.4779, 0.5115], ["Ca", 0.9003, 0.5022, 0.1665], ["Ca", 0.3159, 0.7694, 0.9589], ["O", 0.1616, 0.0726, 0.6229], ["O", 0.2543, 0.5748, 0.3643], ["Ca", 0.2639, 0.1625, 0.2913], ["O", 0.0792, 0.8103, 0.1436], ["Ca", 0.7995, 0.3001, 0.0243], ["O", 0.5013, 0.1294, 0.5011], ["O", 0.8883, 0.3515, 0.2598], ["Ca", 0.9251, 0.8731, 0.646], ["O", 0.2379, 0.4017, 0.8063], ["O", 0.5195, 0.097, 0.7565], ["Ca", 0.9058, 0.8528, 0.1837], ["Ca", 0.3954, 0.0016, 0.1709], ["O", 0.0052, 0.0131, 0.5304], ["O", 0.9249, 0.4332, 0.0048], ["O", 0.835, 0.7201, 0.6967], ["O", 0.2263, 0.9192, 0.9087], ["O", 0.502, 0.7913, 0.1317], ["O", 0.3778, 0.5872, 0.5098], ["O", 0.1194, 0.7586, 0.3795], ["Ca", 0.563, 0.581, 0.0643], ["Ca", 0.074, 0.3863, 0.9025], ["O", 0.5487, 0.2931, 0.917], ["Ca", 0.1941, 0.7869, 0.5512], ["B", 0.1516, 0.2492, 0.4599], ["O", 0.9338, 0.9687, 0.0324], ["B", 0.013, 0.7793, 0.4057], ["O", 0.3718, 0.3579, 0.6275], ["O", 0.8621, 0.6953, 0.9488], ["O", 0.1906, 0.5927, 0.5431], ["Ca", 0.4358, 0.7742, 0.7094], ["O", 0.7487, 0.9198, 0.247], ["O", 0.4501, 0.8445, 0.8712], ["Ca", 0.7435, 0.2951, 0.7428], ["O", 0.2528, 0.3423, 0.9824], ["Ca", 0.7188, 0.7451, 0.5647], ["Ca", 0.8625, 0.5331, 0.866], ["O", 0.0938, 0.287, 0.5447], ["O", 0.3937, 0.2052, 0.1889], ["Ca", 0.1225, 0.9275, 0.293], ["O", 0.6971, 0.9492, 0.8649], ["O", 0.2571, 0.2183, 0.4702]]}, "structure_after_r2scan": {"lattice_angstrom": [[12.687, -0.243, 0.192], [-0.243, 12.406, -0.024], [0.192, -0.024, 12.646]], "sites_fractional": [["Ca", 0.7717, 0.4504, 0.5616], ["O", 0.4067, 0.0452, 0.3544], ["O", 0.0779, 0.7781, 0.698], ["O", 0.5949, 0.6026, 0.2366], ["O", 0.9641, 0.9923, 0.768], ["O", 0.4639, 0.5636, 0.7488], ["O", 0.2219, 0.0351, 0.1857], ["Ca", 0.3813, 0.0108, 0.849], ["O", 0.7664, 0.9309, 0.5645], ["Ca", 0.066, 0.5671, 0.4074], ["O", 0.8231, 0.4565, 0.7253], ["O", 0.749, 0.3522, 0.3915], ["O", 0.5793, 0.137, 0.3252], ["O", 0.3124, 0.6515, 0.8016], ["Ca", 0.1265, 0.961, 0.0555], ["O", 0.1738, 0.9718, 0.4652], ["Ca", 0.3306, 0.0291, 0.5322], ["Ca", 0.6388, 0.9658, 0.689], ["Ca", 0.7177, 0.7618, 0.82], ["Ca", 0.2941, 0.5183, 0.0281], ["O", 0.7789, 0.1912, 0.8841], ["Ca", 0.5261, 0.4995, 0.5952], ["Ca", 0.8531, 0.0288, 0.8956], ["B", 0.2783, 0.5845, 0.4731], ["Ca", 0.5622, 0.881, 0.9798], ["Ca", 0.6539, 0.4979, 0.3539], ["Ca", 0.0212, 0.6717, 0.0599], ["Ca", 0.1923, 0.6923, 0.2215], ["O", 0.6008, 0.7925, 0.6858], ["B", 0.2769, 0.3218, 0.8775], ["B", 0.4945, 0.1019, 0.3891], ["Ca", 0.9558, 0.6256, 0.6475], ["Ca", 0.6639, 0.7655, 0.2053], ["O", 0.9599, 0.8516, 0.3589], ["Ca", 0.1349, 0.9404, 0.7601], ["Ca", 0.4095, 0.2361, 0.0135], ["B", 0.1104, 0.0236, 0.5383], ["O", 0.0452, 0.5812, 0.2202], ["O", 0.8291, 0.6852, 0.1324], ["O", 0.101, 0.2391, 0.3624], ["Ca", 0.7289, 0.0927, 0.2377], ["O", 0.3125, 0.8868, 0.6388], ["B", 0.7894, 0.3264, 0.2913], ["O", 0.028, 0.5256, 0.7897], ["Ca", 0.1352, 0.6624, 0.8178], ["O", 0.6918, 0.4288, 0.9602], ["B", 0.4039, 0.7474, 0.147], ["O", 0.1757, 0.6353, 0.9916], ["O", 0.8709, 0.1336, 0.1051], ["O", 0.3238, 0.8179, 0.1447], ["Ca", 0.2966, 0.5072, 0.6746], ["Ca", 0.6839, 0.2094, 0.4951], ["O", 0.3234, 0.2283, 0.8409], ["B", 0.9291, 0.0421, 0.1114], ["B", 0.4056, 0.6014, 0.8318], ["O", 0.7263, 0.2992, 0.2071], ["O", 0.6878, 0.7223, 0.0158], ["O", 0.663, 0.5778, 0.5061], ["Ca", 0.9814, 0.3888, 0.6707], ["Ca", 0.4815, 0.2667, 0.7309], ["O", 0.5276, 0.3884, 0.0554], ["Ca", 0.855, 0.9826, 0.4206], ["Ca", 0.4165, 0.2992, 0.4752], ["Ca", 0.9756, 0.1969, 0.2476], ["O", 0.8371, 0.1523, 0.3625], ["O", 0.4975, 0.409, 0.3585], ["O", 0.4283, 0.5972, 0.9365], ["Ca", 0.971, 0.1408, 0.6711], ["Ca", 0.2091, 0.251, 0.6819], ["B", 0.5959, 0.3734, 0.9677], ["Ca", 0.6156, 0.1149, 0.8965], ["O", 0.9799, 0.7242, 0.4975], ["O", 0.6158, 0.3389, 0.6152], ["O", 0.3773, 0.6362, 0.1572], ["Ca", 0.5403, 0.2974, 0.2253], ["Ca", 0.9322, 0.3003, 0.4519], ["O", 0.4803, 0.0508, 0.0046], ["O", 0.9894, 0.0266, 0.1998], ["B", 0.7928, 0.6985, 0.03], ["O", 0.8395, 0.2542, 0.6032], ["Ca", 0.4305, 0.5668, 0.3203], ["O", 0.0523, 0.267, 0.7743], ["O", 0.9479, 0.4777, 0.5159], ["Ca", 0.9042, 0.4993, 0.1721], ["Ca", 0.3045, 0.7764, 0.9583], ["O", 0.1581, 0.0728, 0.6263], ["O", 0.255, 0.5772, 0.3673], ["Ca", 0.2647, 0.1703, 0.2877], ["O", 0.0815, 0.8136, 0.1463], ["Ca", 0.8099, 0.2912, 0.0268], ["O", 0.4955, 0.135, 0.4952], ["O", 0.8956, 0.3538, 0.2717], ["Ca", 0.9222, 0.8735, 0.6425], ["O", 0.2412, 0.398, 0.8103], ["O", 0.5235, 0.0934, 0.7521], ["Ca", 0.9082, 0.8484, 0.1925], ["Ca", 0.395, 0.009, 0.1685], ["O", 0.0028, 0.0207, 0.5306], ["O", 0.9332, 0.4276, 0.0125], ["O", 0.8243, 0.725, 0.6904], ["O", 0.2204, 0.9244, 0.9088], ["O", 0.5059, 0.7854, 0.1305], ["O", 0.3813, 0.5806, 0.5062], ["O", 0.1211, 0.7611, 0.3773], ["Ca", 0.558, 0.5809, 0.0636], ["Ca", 0.0762, 0.3894, 0.9002], ["O", 0.5647, 0.2961, 0.8934], ["Ca", 0.1841, 0.7874, 0.5533], ["B", 0.1486, 0.2492, 0.4598], ["O", 0.9334, 0.9635, 0.0364], ["B", 0.017, 0.779, 0.4107], ["O", 0.3735, 0.3581, 0.628], ["O", 0.8614, 0.6882, 0.9458], ["O", 0.197, 0.596, 0.5484], ["Ca", 0.4292, 0.7763, 0.7076], ["O", 0.7545, 0.9176, 0.2549], ["O", 0.4422, 0.8485, 0.8691], ["Ca", 0.7349, 0.3037, 0.7524], ["O", 0.2612, 0.3403, 0.9851], ["Ca", 0.7123, 0.747, 0.5618], ["Ca", 0.8542, 0.5178, 0.8805], ["O", 0.0912, 0.2849, 0.5462], ["O", 0.3977, 0.2082, 0.1822], ["Ca", 0.1206, 0.9326, 0.2957], ["O", 0.694, 0.9443, 0.8649], ["O", 0.2532, 0.2218, 0.4672]]}, "run_times": ["r²SCAN and HSE06 on the channel's crystal in our DFT code (4 atoms): 11 s on 16 vCPUs (Intel Xeon).", "melt, quench and vibrations of the glass with PET-MAD, 6 runs (126 atoms): 1,220 to 2,320 s each on 4 vCPUs (AMD EPYC, Intel Xeon).", "r²SCAN relaxation of the glass in our DFT code, 6 runs (126 atoms): 156 to 1,029 s each on 16 vCPUs (AMD EPYC, Intel Xeon).", "levels of the glass in our DFT code, once with HSE06 and twice with dielectric-dependent PBE0, 6 runs (126 atoms): 625 to 845 s each on 16 vCPUs (Intel Xeon).", "melt and quench of the insulator on the channel with PET-MAD, 10 runs (303 atoms): 606 to 1,333 s each on 16 vCPUs (AMD EPYC, Intel Xeon).", "r²SCAN relaxation of the stack in our DFT code, 10 runs (393 atoms): 496 to 2,220 s each on 16 vCPUs (Intel Xeon)."]}